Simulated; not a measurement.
{"formula": "EuPtSb", "space_group": "Pnma", "property": "Mössbauer parameters", "of": {"nucleus": "121Sb"}, "method": {"name": "r²SCAN", "program": "dft", "known_error": "In our tests its isomer shifts missed 16 measured ones by 0.5 mm/s on average, and its quadrupole couplings missed 83 measured ones of various elements, three of them Sb's, by 10% in the median."}, "notes": ["The parameters are for atoms at rest. Velocities are for the γ ray of 37.13 keV. The coupling is eQVzz, for the ground level's tabulated quadrupole moment Q of −543 mb (Stone, IAEA, INDC(NDS)-0833, 2021).", "The hyperfine field rests on the calculated magnetic order, leaves out its orbital and dipolar parts, and isn't given as a value. At Sb in Pd₂MnSb it was 15% too large (Phys. Rev. C 13, OSTI 7362589).", "The isomer shift is against InSb, from the density at the nucleus by a straight line that is fitted to the measured shifts of 16 sites. In our tests that line put InSb itself at +0.47 mm/s, and not at zero. How well it ranks similar crystals hasn't been tested.", "Spin–orbit coupling is left out, which can move the gradients at and beside Eu, Pt and Sb. In our tests it moved some heavy elements' by next to nothing, and Bi's in Bi₂Se₃ by over half.", "The gradients are those of the magnetic state, whose order, uneven filling of the orbitals or slight distortion can give a site a gradient or an asymmetry that the structure's symmetry forbids.", "A range runs over a site's atoms, which the magnetic state makes differ.", "The remaining notes are on the crystal's structure and ground state.", "r²SCAN puts Eu's filled 4f levels too high, which narrows the gap of a compound of divalent Eu or closes it, and its volume can be 5% too small. It also binds trivalent Eu too weakly, by about 0.6 eV for each Eu atom beyond its usual error, in our test against measurement.", "r²SCAN can choose the wrong magnetic order in a metal."], "caution": "The crystal's structure or ground state is in some doubt; see the notes after the results.", "values": {"sites": {"Sb": {"isomer_shift_mm_per_s": {"from": 1.38, "to": 1.4}, "quadrupole_coupling_mm_per_s": -3.67, "Vzz_1e21_V_per_m2": 8.37, "asymmetry": {"from": 0.54, "to": 0.56}, "Vzz_axis": "at 71° to its shortest bond (to Pt)", "contact_hyperfine_field_T": null}}}, "structure": {"cell": {"a": 7.583, "b": 4.659, "c": 7.94}, "sites": [["Eu", "4c", 0.0089, 0.25, 0.1977], ["Pt", "4c", 0.3041, 0.25, 0.9156], ["Sb", "4c", 0.1861, 0.25, 0.5907]], "relaxed_in": "r²SCAN", "starting_structure": "a calculated one from the Materials Project"}, "ground_state": {"method": "r²SCAN", "program": "dft", "energy_above_hull_meV_per_atom": 0, "magnetic_order": "antiferromagnetic"}, "notes_on_the_results": {"notes": ["At Sb the calculation gives a contact hyperfine field of size 1.9 to 3.1 T.", "By Löwdin's projections, Sb's valence shell holds 1.47 s and 3.52 p electrons, of which the p orbital along the axis of Vzz holds 1.13 electrons, and the two across it 1.19 each on average. These counts move charge from anions to cations, so they compare only between sites with like neighbours, and to about 0.03 electron. In our tests an imbalance of under 0.2 electron followed the gradient poorly. In a few test crystals an s electron was worth about −19 mm/s of shift, and a p electron +1.", "The remaining notes are on the crystal's structure and ground state.", "Only estimates put some other structures of this formula higher, so one may still be lower. They rest on stored DFT results in the DFT code's r²SCAN.", "Spin–orbit coupling takes the ground state's density of states at the Fermi level from 0.76 to 1.12 per eV per atom. So large a change may come from a sharp peak, and is then unreliable."]}, "run_times": {"this_property": ["r²SCAN single point with electric field gradients, 2 runs (24 atoms, spin-polarised): 3.5 min (192 k-points) and 9.2 min (350 k-points) on 16 vCPUs (AMD EPYC).", "r²SCAN single point (24 atoms, 192 k-points, spin-polarised): 4.9 min on 16 vCPUs (AMD EPYC).", "Together these used 4.7 vCPU-hours."]}}